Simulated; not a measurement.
{"formula": "Co2Ir", "space_group": "P6/mmm", "property": "plasma frequency and Fermi velocity", "method": {"name": "r²SCAN", "program": "The DFT code and BoltzTraP2 26.3.1", "known_error": "In our tests on 28 metals, its plasma frequencies missed the measured ones by 13% in the median and were mostly too high, most of all in the magnets Fe and FeSn, at 1.7 and 2.6 times the measured."}, "notes": ["BoltzTraP2 interpolated the bands from 390 irreducible k-points. The sums over the Fermi surface are at 300 K, without spin–orbit coupling. The plasma frequency is Drude's, unscreened. All electrons are taken to have one mean free path λ, which isn't calculated. Correlations that make electrons heavier are left out.", "These are the figures of the magnetic order that is given, and can change much with that order.", "The remaining notes are on the crystal's structure and ground state.", "r²SCAN puts the magnetic metals Cr, Fe and Co too low in energy beside many of their compounds, so one that has been made can seem unstable, most of all where that element is among its competing phases.", "The magnetic orders were compared without spin–orbit coupling, which is strong on Ir, and can change which is lowest.", "r²SCAN can give a metal moments that are too large, or that the real one lacks, and can choose the wrong order."], "caution": "The crystal's structure or ground state is in some doubt; see the notes after the results.", "structure": {"cell": {"a": 4.048, "c": 2.585}, "sites": [["Co", "2c", "1/3", "2/3", 0], ["Ir", "1b", 0, 0, 0.5]], "relaxed_in": "r²SCAN", "starting_structure": "a calculated one from the Alexandria database"}, "values": {"plasma_frequency_eV": 5.36, "rms_fermi_velocity_1e5_m_per_s": 4.83, "resistivity_times_mean_free_path_1e-16_ohm_m2": 9.28, "lowest_plasma_frequency_eV": 4.58, "highest_plasma_frequency_eV": 6.65, "resistivity_times_mean_free_path_along_best_axis_1e-16_ohm_m2": 6.86, "resistivity_times_mean_free_path_along_worst_axis_1e-16_ohm_m2": 11.3, "spin_polarisation_of_current_percent": 14}, "ground_state": {"method": "r²SCAN", "program": "dft", "energy_above_hull_meV_per_atom": 44, "magnetic_order": "ferromagnetic"}, "notes_on_the_results": {"notes": ["The plasma frequency is 4.58 eV in the ab plane and 6.65 along c, with a root mean square of 5.36.", "The resistivity times λ is 11.3 × 10⁻¹⁶ Ω m² in the ab plane and 6.86 along c, with a harmonic mean of 9.28.", "The mean plasma frequency is 4.04 eV for the majority spin and 3.52 eV for the minority spin, which add in squares. In these sums the two spins have 0.21 and 0.36 states per eV and atom, with root-mean-square velocities of 6.02 and 3.99 × 10⁵ m/s. With one relaxation time, the current's spin polarisation is 14%, in favour of the majority spin.", "The remaining notes are on the crystal's structure and ground state.", "Another structure of this formula, one from Alexandria in space group Cm, lies 22 meV per atom below the crystal.", "Spin–orbit coupling takes the ground state's density of states at the Fermi level from 0.61 to 0.74 per eV per atom."]}, "run_times": {"this_property": ["r²SCAN single point with band energies, 3 runs (3 atoms, 6,656 k-points, spin-polarised): from 29 s (bands at 190 k-points) to 37 s (bands at 320 k-points) on 4 vCPUs (Intel Xeon), summing to 1.7 min.", "BoltzTraP2, band interpolation and Boltzmann transport, 2 runs (3 atoms, 10 bands): 14 s (190 irreducible k-points) and 16 s (390 irreducible k-points) on 4 vCPUs (AMD EPYC).", "Together these used 8.9 vCPU-minutes."]}}